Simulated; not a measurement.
{"formula": "SrHfGe2O7", "space_group": "C2", "property": "surface energy and band edges", "of": {"face": "(1 1 -1)", "terminations": ["O, with O at 0.71 Å, Ge (out of GeO) at 1.24 Å and Sr at 1.48 Å beneath it as cut", "O (out of GeO), with GeO at 1.67 Å beneath it as cut"]}, "method": {"name": "r²SCAN on a slab, with HSE06 for the band edges that are marked so", "program": "dft", "known_error": "We haven't tested such a face's values against measurement."}, "notes": ["The cut isn't flat, but goes round some atoms.", "The cut breaks 10.2 Sr–O (2.40 to 2.97 Å) and 7.7 Hf–O (2.05 to 2.07 Å) bonds per nm², for the two new faces together.", "The slab's two sides differ, so its energy and stress are their means, and any pair of numbers is in the order of the terminations.", "The slab is bare and stoichiometric. A learned potential (PET-OMat) chose its cut and starting positions, from which r²SCAN relaxed it, with its middle held. A reconstruction may have been missed.", "The values leave out spin–orbit coupling.", "The remaining notes are on the crystal's structure and ground state.", "The gap in r²SCAN is typically 20 to 30% too narrow, by our tests."], "caution": "Some of these results are doubtful; see the notes after them.", "structure": {"cell": {"a": 7.2, "b": 8.835, "c": 4.846, "beta": 100.15}, "sites": [["Sr", "2a", 0, 0, 0], ["Hf", "2a", 0, 0.5949, 0], ["Ge", "4c", 0.2165, 0.2713, 0.4275], ["O", "2b", 0, 0.1935, 0.5], ["O", "4c", 0.1224, 0.7771, 0.2628], ["O", "4c", 0.1758, 0.439, 0.235], ["O", "4c", 0.2169, 0.6284, 0.7846]], "relaxed_in": "r²SCAN", "starting_structure": "a calculated one from the Open Quantum Materials Database", "slab": {"atoms": 55, "thickness_A": 19.4, "surface_cell": {"a": 5.7, "b": 7.06, "gamma": 103.8}}}, "values": {"mean_surface_energy_J_per_m2": 1.4, "ionisation_energy_eV": null, "electron_affinity_eV": null, "mean_tensile_surface_stress_averaged_over_directions_N_per_m": 3.0, "outer_atoms_move_out_from_slab_middle_A": [{"O": -1.49}, {"O": -0.09}]}, "ground_state": {"method": "r²SCAN", "program": "dft", "energy_above_hull_meV_per_atom": 10, "magnetic_order": "none"}, "notes_on_the_results": {"notes": ["Once relaxed, the slab seems to have an electric field inside, which tilts its levels from one face to the other. So its levels are unreliable, and aren't given as values.", "Relaxing moves O atoms by up to 2.3 Å, so the values are of a face that has rearranged, and may no longer end as it was cut.", "The slab has a gap of at most 0.9 eV, because its faces have states of their own or charge passes between them. Moments or a larger reconstruction could widen the gap and lower the energy.", "Another cut of this face gives 1.39 J/m², as the mean of its two sides."]}, "run_times": {"this_property": ["The learned potential PET-OMat, first guess at the structure, which DFT may not use (11 atoms): 12 s on 4 vCPUs (AMD EPYC).", "The learned potential PET-OMat, screening and relaxations of candidate slabs, 5 runs (at most 128 atoms): from 2.1 min (1 face) to 17 min (12 faces) on 16 vCPUs (AMD EPYC), summing to 28 min.", "r²SCAN single point, 25 runs: from 14 s (33 atoms, 9 k-points, cell with vacuum) to 3.9 min (66 atoms, 70 k-points, cell with vacuum) on 16 vCPUs (AMD EPYC), summing to 31 min.", "r²SCAN single point, 7 runs: from 12 s (11 atoms, 90 k-points) to 33 s (22 atoms, 60 k-points) on 4 vCPUs (AMD EPYC), summing to 2.6 min.", "r²SCAN relaxation in a fixed cell, 7 runs (cell with vacuum): from 27 s (33 atoms, 9 k-points, 6 steps) to 66 s (55 atoms, 9 k-points, 8 steps) on 16 vCPUs (AMD EPYC), summing to 5.0 min.", "r²SCAN single point with band energies, 3 runs (55 atoms, cell with vacuum): from 65 s to 96 s (both of those: 20 k-points, bands at 29 k-points) on 16 vCPUs (AMD EPYC), summing to 3.8 min.", "r²SCAN single point with band energies, 2 runs (11 atoms, bands at 1 k-point): 10 s (36 k-points) and 12 s (54 k-points) on 4 vCPUs (AMD EPYC).", "HSE06 single point with band energies (11 atoms, 36 k-points, bands at 2 k-points): 12 s on 16 vCPUs (AMD EPYC).", "HSE06 single point, 3 runs (33 atoms, cell with vacuum): from 61 s (6 k-points) to 73 s (9 k-points) on 16 vCPUs (AMD EPYC), summing to 3.4 min.", "Together these used 19 vCPU-hours.", "These runs were for 8 cuts of its faces together."]}}